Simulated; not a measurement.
{"subject": "Diffusion of one Au adatom on 4H-SiC(0001), with one H on each top Si atom", "series": ["Adatoms on 4H-SiC(0001), with one H on each top Si atom, in which the adatom changes"], "substrate": "The cell has C₄₈H₂₄Si₄₈ and one adatom, in 10.65 × 10.65 Å at 120°, and is 26.3 Å high. The slab was cut from the bulk crystal, with 4 bilayers and an H-capped back. The lowest bilayer and its H are held. Its lattice constants are r²SCAN+rVV10's. It ends on a hexagonally stacked bilayer, which is one of this polytype's two sorts of terrace. The clean slab was relaxed in each semilocal method, also from one random shake, which found nothing lower by over 0.02 eV.", "method": {"r²SCAN+rVV10": "Plane-wave PAW in the DFT code, with a cutoff of 510 eV (the middle of a smooth one), 2 × 2 k-points centred on Γ, Gaussian smearing of 0.01 eV extrapolated to zero, and a dipole correction. Spin is collinear, with a free moment. Each site and saddle is converged to 0.03 eV/Å on DFT's own forces, and each saddle's DFT curvature along its path is negative or nearly zero, unless a doubt says otherwise. Forces had an SCF tolerance of 1e-6 eV an atom, which is looser than the default. Each energy had the default, and the program's search for lower electronic states.", "rev-vdW-DF2": "Converged in the same way in the same cell, with a cutoff of 510 eV. r²SCAN+rVV10's points didn't give its barriers, so it had a search of its own, from those paths.", "PBEsol": "Converged in the same way in the same cell, with a cutoff of 510 eV. r²SCAN+rVV10's points didn't give its barriers, so it had a search of its own, from those paths.", "HSE06+D3(BJ)": "Single points on r²SCAN+rVV10's structures, at 510 eV, with the search for lower electronic states. D3 has its published weights, under which its coefficients can jump along a path, so the barriers are HSE06's without it. Only each route's highest saddle was repeated.", "search": "The learned potential PET-MAD-S v1.6.0, corrected to this case's 252 r²SCAN+rVV10 points, proposed the structures. From 6 unlike places it found 14 sites and traced 30 paths between sites. Exchange with the surface's atoms isn't covered. Every energy here is DFT's, but which sites a saddle joins, and the stability of each point in other directions, rest on that corrected potential. Two uncorrected potentials also relaxed starts on and between the surface's caps. DFT tried 3 proposals of theirs, which gave no site under the lowest until then. Further rounds let routes stop at minima beneath the surface that lie above the lowest site, but DFT converged no lower route, so the sites and routes are the earlier rounds'.", "left_out": "The energies have no zero-point or thermal part, and no spin–orbit coupling. The cell is neutral, and the surface has no defects but those named."}, "known_errors": ["Against 87 measured barriers on flat faces, mostly of metals, r²SCAN+rVV10's median error is 26% (0.08 eV), more often too high than too low, which misses our mark of 20%. Between cases that share an adatom or a substrate and differ by over 0.1 eV, it has the right order in 169 of 186 pairs, with a mean error of 47% of the mean difference. The measurements have errors too, and those of different laboratories sometimes differ severalfold. Only 9 of them aren't on metals (Ge(001), Si(001), TiO2(110), graphene), and there the median error is 31% (0.09 eV), or 26% in PBEsol.", "Against 26 measured adsorption energies of metal atoms, nearly all on metals, r²SCAN+rVV10's median error is 26% (0.53 eV; always guessing the measured median gives 15%), and it binds too strongly in 21. That misses our mark of 10%.", "A harder search from other starts, begun on another potential, was made for 19 random cases of this sort (4 slower ones, on the less symmetric faces above all, had not ended, and may do worse). It changed 1 of 18 barriers by over 0.03 eV (+0.12 eV), and 3 more had a value in only one of the searches. Rearranged structures are only met by chance, and it met one over 0.1 eV below the usual search's lowest in 4 of those cases. In one its lowest site was 0.1 eV (3%) lower.", "Thicker or wider slabs of this sort weren't tried with an adatom."], "meanings": "An adsorption energy is from the clean slab and the free atom, and is negative where the atom binds. A barrier for hopping is the highest saddle on the lowest route that was found from the adatom's lowest site to a copy of it, less that site's energy. A structure counts as rearranged, and not as a site, if an atom of the slab has left its place, or if the adatom lies over 2 Å below where it would touch the slab from above (by covalent radii). Hydrogen isn't counted in that height, and at a site the hydrogens may have turned, and one may have left its atom, by up to 4.2 Å.", "doubts": ["Some of these results are doubtful; see the notes after them."], "energies_eV": {"adsorption energy": {"r²SCAN+rVV10": -1.278, "rev-vdW-DF2": -1.039, "PBEsol": -1.303, "HSE06+D3(BJ)": -1.006}}, "not_found": ["r²SCAN+rVV10 has no barrier for hopping in the easiest direction, as it didn't converge on the starting site.", "rev-vdW-DF2 has no barrier for hopping in the easiest direction, as its search ended with no route whose site and highest saddle it had both matched to converged ones.", "PBEsol has no barrier for hopping in the easiest direction, as it didn't converge on the starting site."], "agreement_between_methods": ["The adsorption energy spans 0.297 eV among these 4 methods, or 26% of their mean size.", "They agree on the sign of each energy that more than one of them gives."], "sites_and_saddles_in_r²SCAN+rVV10": {"lowest site": {"nearest_neighbours_A": "1 H at 1.62, 1 Si at 2.36", "height_over_the_clean_slab's_outermost_atom_A": 0.87, "most_displaced_atom_of_the_slab": "H, by 2.30 Å, with its neighbours 1 Au at 1.62 Å", "adatom's_Bader_charge_e": -0.42, "adatom's_Hirshfeld_moment_muB": 0.37, "cell's_moment_muB": 1.0, "highest_filled_and_lowest_empty_level_at_the_sampled_k_points_from_the_vacuum_eV": {"r²SCAN+rVV10": [-5.76, -4.53], "HSE06+D3(BJ)": [-6.08, -4.31]}, "atoms_around_the_adatom_A": "Au 0.00 0.00 0.00; H 1.14 0.01 1.15; Si 0.03 0.00 -2.36; H -2.61 1.54 -0.86; H -2.61 -1.54 -0.86; H 0.03 3.08 -0.87; H 0.03 -3.08 -0.87; H 2.73 -1.55 -0.86; H 2.73 1.55 -0.86; C -0.85 1.54 -2.98; C -0.85 -1.54 -2.98; C 1.82 0.00 -2.96; Si -2.62 1.54 -2.36; Si -2.62 -1.54 -2.36; Si 0.04 3.08 -2.36; Si 0.04 -3.08 -2.36; Si 2.71 1.54 -2.35; Si 2.71 -1.54 -2.35"}}, "in_the_other_searches": {"rev-vdW-DF2": {"lowest site": {"nearest_neighbours_A": "1 H at 1.63, 1 Si at 2.39", "size_of_the_adatom's_moment_muB": 0.37}}, "PBEsol": {"lowest site": {"nearest_neighbours_A": "1 H at 1.62, 1 Si at 2.37", "size_of_the_adatom's_moment_muB": 0.36}}}, "clean_surface": {"band_edges_on_a_Γ_centred_3x3_mesh_from_the_vacuum_eV": {"r²SCAN+rVV10": [-6.13, -3.29], "HSE06+D3(BJ)": [-6.49, -3.07]}, "the_same_at_the_k_points_of_the_adatom's_runs,_which_can_miss_the_edges": {"r²SCAN+rVV10": [-6.13, -3.29], "HSE06+D3(BJ)": [-6.49, -3.07]}}, "free_atom": {"moment_muB": {"r²SCAN+rVV10": 1.0, "rev-vdW-DF2": 1.0, "PBEsol": 1.0, "HSE06+D3(BJ)": 1.0}}, "notes_on_the_results": {"doubts": ["The search in r²SCAN+rVV10 and PBEsol ended with a site or path that DFT hadn't converged and that might change a barrier.", "The search in rev-vdW-DF2 stopped at its limit of paths or time, with rival routes untraced, so a barrier may be too high.", "At the lowest site one Si–H bond has gone from 1.49 to 3.69 Å, with that H 1.62 Å from the adatom. So the adsorption energy includes a partial or whole reaction with the surface, and a hop may break and remake such bonds."]}, "run_times": ["r²SCAN+rVV10 relaxation of a clean slab (120 atoms): 69 s on 16 vCPUs (AMD EPYC).", "search for sites and paths on the learned potential PET-MAD-S v1.6.0 (121 atoms): 116 s on 16 vCPUs (Intel Xeon).", "r²SCAN+rVV10 single points that steer the search in the DFT code, 22 runs (121 atoms): 29 to 227 s each on 16 vCPUs (AMD EPYC, AMD EPYC 9755, Intel Xeon, Intel Xeon 6975P-C, Intel Xeon Platinum 8259CL).", "search for sites and paths on the learned potential PET-MAD-S v1.6.0, corrected to the DFT points so far, 38 runs (121 atoms): 528 to 10,364 s each on 16 vCPUs (AMD EPYC, Intel Xeon).", "r²SCAN+rVV10 points that settle a minimum, and its search for lower states, in the DFT code, 6 runs (121 atoms): 406 to 1,473 s each on 16 vCPUs (AMD EPYC, Intel Xeon).", "r²SCAN+rVV10 points that settle a saddle, and its search for lower states, in the DFT code, 4 runs (121 atoms): 155 to 567 s each on 16 vCPUs (AMD EPYC, Intel Xeon).", "search for sites between the caps, on the learned potential PET-MAD-S v1.6.0 (121 atoms): 63 s on 16 vCPUs (AMD EPYC).", "search for sites between the caps, on the learned potential PET-OMat-S v1.0.0 (121 atoms): 79 s on 16 vCPUs (Intel Xeon).", "r²SCAN+rVV10 single points that steer the search in the DFT code, 8 runs (121 atoms): 8 to 14 s each on one H100.", "r²SCAN+rVV10 points that settle a minimum, and its search for lower states, in the DFT code, 7 runs (121 atoms): 56 to 109 s each on one H100.", "r²SCAN+rVV10 points that settle a saddle, and its search for lower states, in the DFT code, 10 runs (121 atoms): 40 to 152 s each on one H100.", "r²SCAN+rVV10 single point of a clean slab, with the search for lower states, in the DFT code (120 atoms): 82 s on 16 vCPUs (AMD EPYC).", "r²SCAN+rVV10 states of a free atom in the DFT code (1 atoms): 33 s on 8 vCPUs (AMD EPYC).", "r²SCAN+rVV10 single point of a clean slab, for its band edges, in the DFT code (120 atoms): 12 s on one H200.", "rev-vdW-DF2 relaxation of a clean slab, 2 runs (120 atoms): 32 to 186 s each on 16 vCPUs (Intel Xeon, Intel Xeon 6975P-C).", "rev-vdW-DF2 single point of a clean slab, with the search for lower states, in the DFT code (120 atoms): 129 s on 16 vCPUs (Intel Xeon).", "rev-vdW-DF2 states of a free atom in the DFT code (1 atoms): 26 s on 8 vCPUs (AMD EPYC).", "rev-vdW-DF2 points that settle a minimum, and its search for lower states, in the DFT code, 12 runs (121 atoms): 43 to 89 s each on one H100.", "rev-vdW-DF2 single points that steer the search in the DFT code, 41 runs (121 atoms): 9 to 24 s each on one H100.", "rev-vdW-DF2 points that settle a saddle, and its search for lower states, in the DFT code, 22 runs (121 atoms): 44 to 123 s each on one H100.", "PBEsol relaxation of a clean slab, 2 runs (120 atoms): 14 to 62 s each on 16 vCPUs (AMD EPYC, Intel Xeon 6975P-C).", "PBEsol single point of a clean slab, with the search for lower states, in the DFT code (120 atoms): 102 s on 16 vCPUs (Intel Xeon).", "PBEsol states of a free atom in the DFT code (1 atoms): 11 s on 8 vCPUs (AMD EPYC).", "PBEsol points that settle a minimum, and its search for lower states, in the DFT code, 13 runs (121 atoms): 47 to 102 s each on one H100.", "PBEsol single points that steer the search in the DFT code, 29 runs (121 atoms): 9 to 17 s each on one H100.", "PBEsol points that settle a saddle, and its search for lower states, in the DFT code, 9 runs (121 atoms): 36 to 132 s each on one H100.", "HSE06+D3(BJ) single point of a clean slab, with the search for lower states, in the DFT code (120 atoms): 382 s on 32 vCPUs (AMD EPYC).", "HSE06+D3(BJ) states of a free atom in the DFT code (1 atoms): 36 s on 8 vCPUs (AMD EPYC).", "HSE06+D3(BJ) single point of a clean slab, for its band edges, in the DFT code (120 atoms): 96 s on 32 vCPUs (AMD EPYC 9755).", "HSE06+D3(BJ) single points, with the search for lower states, in the DFT code (121 atoms): 33 s on one H100."]}